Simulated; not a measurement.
{"formula": "Ag6ZnSn", "space_group": "Amm2", "property": "Mössbauer parameters", "of": {"nucleus": "119Sn"}, "method": {"name": "r²SCAN", "program": "dft", "known_error": "In our tests its isomer shifts missed 27 measured ones by 0.12 mm/s on average, and its splittings were typically a quarter off, and too large for tin(II)."}, "notes": ["The parameters are for atoms at rest. Velocities are for the γ ray of 23.87 keV. The splitting has the sign of eQVzz, for the excited level's tabulated quadrupole moment Q of −132 mb (Stone, IAEA, INDC(NDS)-0833, 2021).", "The isomer shift is against CaSnO₃ or SnO₂, from the density at the nucleus by a straight line that is fitted to the measured shifts of 27 sites. How well it ranks similar crystals hasn't been tested.", "Spin–orbit coupling is left out, which can move the gradients at and beside Sn. In our tests it moved some heavy elements' by next to nothing, and Bi's in Bi₂Se₃ by over half.", "Where the asymmetry is near 1, the signs and Vzz's axis say little.", "The remaining notes are on the crystal's structure and ground state.", "r²SCAN puts grey tin, the reference for Sn, about 0.1 eV per atom too far below white tin, the metal (against the real difference in Mehl et al., arXiv:2010.07168). So a metal's formation energy can be about 0.1 eV too high for each Sn atom, as our fit to measured intermetallics also finds, with a wide scatter. That changes its energy above the hull only where elemental Sn is a competing phase."], "values": {"sites": {"Sn": {"isomer_shift_mm_per_s": 2.02, "quadrupole_splitting_mm_per_s": -0.05, "Vzz_1e21_V_per_m2": 0.5, "asymmetry": 0.87, "Vzz_axis": "along c"}}}, "structure": {"cell": {"a": 4.216, "b": 8.153, "c": 8.229}, "sites": [["Ag", "2a", 0, 0, 0], ["Ag", "2b", 0.5, 0, 0.2457], ["Ag", "4d", 0, 0.245, 0.2475], ["Ag", "4e", 0.5, 0.2427, 0.4979], ["Zn", "2a", 0, 0, 0.48], ["Sn", "2b", 0.5, 0, 0.7489]], "relaxed_in": "r²SCAN", "starting_structure": "a calculated one from the Alexandria database"}, "ground_state": {"method": "r²SCAN", "program": "dft", "energy_above_hull_meV_per_atom": 41, "magnetic_order": "none"}, "notes_on_the_results": {"notes": ["At Sn, a coarser mesh of k-points changes the quadrupole splitting by 0.01 mm/s.", "By Löwdin's projections, Sn's valence shell holds 1.67 s and 3.42 p electrons, of which the p orbital along the axis of Vzz holds 1.14 electrons, and the two across it 1.14 each on average. These counts move charge from anions to cations, so they compare only between sites with like neighbours, and to about 0.03 electron. In our tests an imbalance of under 0.2 electron followed the gradient poorly. In a few test crystals an s electron was worth about +3.6 mm/s of shift, and a p electron −0.4."]}, "run_times": {"this_property": ["r²SCAN single point with electric field gradients, 2 runs (8 atoms): 24 s (1,296 k-points) and 44 s (2,744 k-points) on 16 vCPUs (AMD EPYC).", "r²SCAN single point (8 atoms, 576 k-points): 68 s on 4 vCPUs (AMD EPYC).", "Together these used 23 vCPU-minutes."]}}